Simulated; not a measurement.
{"formula": "CeCu2In", "space_group": "Fm-3m", "property": "a calculation that gave no result", "of": {"calculation": "magnetocrystalline anisotropy", "settings": {"functional": "r2SCAN", "self-consistent": false}}, "method": {"name": "magnetocrystalline anisotropy, for the crystal as relaxed in r²SCAN", "program": "dft"}, "notes": ["The remaining notes are on the crystal's structure and ground state.", "r²SCAN leaves the 4f electron of trivalent Ce at the Fermi level, which can make an insulator a metal. A partly filled 4f shell has several states in r²SCAN, and a calculation can end in one that is up to 0.1 eV per atom above the lowest.", "r²SCAN can give a metal moments that are too large, or that the real one lacks, and can choose the wrong order."], "caution": "The crystal's structure or ground state is in some doubt; see the notes after the results.", "structure": {"cell": {"a": 6.743}, "sites": [["Ce", "4a", 0, 0, 0], ["Cu", "8c", 0.25, 0.25, 0.25], ["In", "4b", 0.5, 0.5, 0.5]], "relaxed_in": "r²SCAN", "starting_structure": "a measured one from the Crystallography Open Database"}, "ground_state": {"method": "r²SCAN", "program": "dft", "energy_above_hull_meV_per_atom": 32, "magnetic_order": "ferromagnetic", "kind_of_order_is_decided_in_this_method": false}, "notes_on_the_results": {"notes": ["No orbital moments are given, since the spins' response to spin–orbit coupling could not be solved. By its cubic symmetry the crystal has no anisotropy of second order.", "The remaining notes are on the crystal's structure and ground state.", "The magnetic order is undecided, since the lowest states are too close to rank with confidence."]}, "run_times": {"this_calculation": ["r²SCAN single point with force-theorem magnetic anisotropy, stopped by an error (4 atoms, 8×8×8 k-mesh, spin-polarised): 13 s on 16 vCPUs (AMD EPYC)."]}}